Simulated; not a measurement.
{"formula": "NH4AgWS4", "space_group": "I-4", "property": "second-order optical susceptibility", "method": {"name": "r²SCAN perturbation theory to third order, for the electrons at low frequency with the ions held, on the structure from r²SCAN+rVV10", "program": "The DFT code, with our own scripts for the figures over directions", "known_error": "In our tests on 17 crystals with gaps over 1.5 eV in r²SCAN, a main entry was typically 15% from the one measured with infrared light and at worst 3 times it, in NaNO₂, and small entries were far rougher."}, "notes": ["The response has local fields but no excitons, and keeps r²SCAN's own gap, which is about 1.8 eV on its k-mesh, though a mesh can miss the band edges.", "d is half of χ⁽²⁾, in Voigt's notation with x, y and z along a, b and c. Symmetry, and Kleinman's at low frequency, gives the entries that aren't listed, and all change sign in the inverted crystal.", "A powder's d is Kurtz and Perry's root mean square over orientations, which ignores phase matching. The largest d is a size, without its sign.", "The groups that contain hydrogen are held in one orientation here. In a real crystal such groups often turn or are disordered, which can average their share of the effect away.", "The values leave out spin–orbit coupling.", "The remaining notes are on the crystal's structure and ground state.", "r²SCAN+rVV10 puts Cu's and Ag's filled d levels too high, so such a compound's gap is typically 0.6 to 1.1 eV too narrow, and can close."], "caution": "Some of these results are doubtful; see the notes after them.", "values": {"powder_d_pm_per_V": 16.1, "largest_d_with_pump_and_harmonic_polarised_alike_pm_per_V": 22.0, "light_polarised_for_that_d": "at θ = 55° from z and φ = 38° from x", "d_pm_per_V": {"d14": -18.6, "d31": -4.36}, "refractive_indices_for_light_polarised": {"across c": 2.153, "along c": 2.414}, "miller_ratio_pm_per_V": 0.246}, "structure": {"cell": {"a": 7.914, "c": 5.829}, "sites": [["Ag", "2a", 0, 0, 0], ["W", "2b", 0, 0, 0.5], ["N", "2c", 0, 0.5, 0.25], ["H", "8g", 0.0442, 0.4024, 0.3496], ["S", "8g", 0.1219, 0.7992, 0.7062]], "relaxed_in": "r²SCAN+rVV10", "starting_structure": "a calculated one from the Materials Project"}, "ground_state": {"method": "r²SCAN+rVV10", "program": "dft", "energy_above_hull_meV_per_atom": 28, "magnetic_order": "none"}, "notes_on_the_results": {"notes": ["Miller's ratio is the powder's d over the cube of the mean linear susceptibility. The run bounds its own numerical error at 0.02 pm/V in an entry of d.", "A vibration at Γ is imaginary, at 160i cm⁻¹, so in r²SCAN+rVV10 the crystal would distort, unless zero-point motion or heat holds it. The values are for the structure as it stands."]}, "run_times": {"this_property": ["r²SCAN DFPT Raman tensors and χ⁽²⁾ with their ground state (11 atoms, 4×4×4 k-mesh, further k-points of its own for the field's response): 41 s on 16 vCPUs (AMD EPYC)."]}}